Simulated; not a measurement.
{"formula": "Y4GaAsS2", "space_group": "P2/m", "property": "Bader charges", "method": {"name": "r²SCAN, with Bader's analysis of the density", "program": "our DFT code", "known_error": "In our tests on over 100 crystals, our DFT code's and VASP's mean charges of an element differed by 0.01 e in the median, and by about 0.3 e at most, in perchlorates, where our DFT code's match a calculation with all the electrons."}, "notes": ["Sites are numbered by element in the order of the structure's list, and are given only where an element's atoms differ by 0.05 e or more.", "A Bader charge is not an oxidation state: in a salt it's usually smaller, and in an alloy it also counts how the atoms share the space.", "Our own script averages the atoms' charges, and gives any maximum of the density on a bond between two like atoms of a non-metal or metalloid to those atoms.", "Electrons between the atoms, as in an electride, count as an atom's unless the density has a maximum there."], "structure": {"cell": {"a": 7.053, "b": 3.968, "c": 7.042, "beta": 108.93}, "sites": [["Y", "2m", 0.2477, 0, 0.7523], ["Y", "2n", 0.2528, 0.5, 0.2535], ["Ga", "1a", 0, 0, 0], ["As", "1e", 0.5, 0.5, 0], ["S", "1f", 0, 0.5, 0.5], ["S", "1g", 0.5, 0, 0.5]], "relaxed_in": "r²SCAN", "starting_structure": "a calculated one from the Alexandria database"}, "values": {"mean_charges_e": {"Y": 1.75, "Ga": -1.93, "As": -1.91, "S": -1.57}, "charges_of_unlike_sites_e": {"Y1": 1.78, "Y2": 1.72}, "mean_basin_volumes_Å3": {"Y": 15.9, "Ga": 32.8, "As": 32.6, "S": 28.7}}, "ground_state": {"method": "r²SCAN", "program": "our DFT code", "energy_above_hull_meV_per_atom": 55, "magnetic_order": "none"}, "run_times": {"this_property": ["Our DFT code, r²SCAN single point with Bader charges (8 atoms, 480 k-points): 13 s on 16 vCPUs (AMD EPYC)."]}}